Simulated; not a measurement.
{"formula": "Sc4AsS3", "space_group": "Cmmm", "property": "optical response and colour of a metal", "method": {"name": "r²SCAN", "program": "dft", "known_error": "In our tests on 21 metals, its reflectance near 633 nm missed the measured one by 4 percentage points in the median, but by 19 to 28 in copper, TiN and AuAl₂, and in an earlier test by 38 in VN."}, "notes": ["The spectrum is that of independent particles, without local fields or spin–orbit coupling. The free electrons' damping isn't calculated, but taken as 0.1 eV. The transitions between bands are smeared by 0.1 eV, and their lifetimes, which would smooth peaks and dips, are left out.", "A reflectance is a flat surface's at normal incidence, and the colour is that of its mirror reflection in daylight. They and ε are means over polarisations. The film is free-standing and has that mean ε, and the sunlight is AM1.5G. The sphere is far smaller than the wavelength, and a value for a range is a mean over photon energy. The dip is the lowest clear local minimum from 390 to 750 nm, and its place is only rough.", "The lowest plasmon is taken as the first energy at which ε₁ rises through zero with an ε₂ under 2, or under 5 if that zero is sharp. The strongest peak of energy loss can lie far higher. Over 8 eV ε₁ often grazes zero, so the plasmon can be many eV wide, and another zero could have counted. Its energy hasn't been tested against measurement."], "structure": {"cell": {"a": 7.466, "b": 10.554, "c": 3.735}, "sites": [["Sc", "4g", 0.2465, 0, 0], ["Sc", "4j", 0, 0.2483, 0.5], ["As", "2c", 0.5, 0, 0.5], ["S", "2d", 0, 0, 0.5], ["S", "4e", 0.25, 0.25, 0]], "relaxed_in": "r²SCAN", "starting_structure": "a guess, made by putting other elements into a known structure and scaling its cell"}, "values": {"unscreened_plasma_energy_of_free_electrons_eV": 5.18, "polarisation_of_plasmon_and_onset": "none, as they are those of the mean ε", "lowest_plasmon_eV": 19.17, "interband_onset_eV": null, "reflectance_percent": {"450 nm": 20, "550 nm": 15, "633 nm": 28, "650 nm": 36}, "permittivity_at_633_nm": {"ε1": -0.56, "ε2": 2.4}, "dip_in_reflectance": {"wavelength_nm": 540, "reflectance_percent": 15}, "interband_ε2": {"0.5 eV": 16, "0.75 eV": 4.5, "1 eV": 2.4, "1.25 eV": 1.9, "1.5 eV": 1.8, "2 eV": 2.2, "3 eV": 4.0, "5 eV": 6.6}, "plasmonic_quality_−ε1/ε2_at_633_nm": 0.23, "colour_CIELAB": {"L*": 49, "a*": 16, "b*": -4, "C*": 17}, "sunlight_absorbed_by_an_opaque_piece_percent": 43, "daylight_through_a_10_nm_film_percent": 74, "width_of_hyperbolic_range_eV": 0.0, "absorption_of_a_small_sphere_in_water_um2_per_um3": {"400 to 700 nm": 24, "700 to 1350 nm": 20}, "mean_interband_ε2_from_800_to_2500_nm": 3.9}, "ground_state": {"method": "r²SCAN", "program": "dft", "energy_above_hull_meV_per_atom": 12, "magnetic_order": "none"}, "notes_on_the_results": {"notes": ["The free electrons' plasma energy is 5.18 eV (5.2 along a, 5.2 along b and 5.1 along c). The mean ε₁ first rises through zero at 2.02 eV, but with an ε₂ of 2.6 that is too damped to count as a plasmon. With such a loss a zero counts only if its width is under a fifth of its energy, and this one's width is 0.64 eV. The lowest zero that is sharp, or has little loss, is the plasmon at 19.17 eV.", "Up to 8 eV, the mean ε₂ of the transitions between bands has a local peak of 7.7 at 5.6 eV. It is already over 1 at 0.3 eV, the lowest energy that is looked at, so no onset is given. A clear window, in which it stays under 1 just above the plasmon, is looked for only where the plasmon lies under 5 eV.", "At 633 nm, depending on the polarisation, it reflects 26% along a, 32% along b and 26% along c, a contrast of 6 points.", "Between 0.5 and 5 eV, a small sphere of it in water absorbs with its most prominent peak at 1.74 eV, where its cross-section for each volume is 89 μm² per μm³ and ε is −3.4 + 2.0i. The sphere's plasmon needs ε₁ near −3.5 and a small ε₂.", "From 7.36 eV to 7.44 eV, ε₁ is negative for one polarisation and positive for another, and that is the widest of several such stretches. But to count as hyperbolic it has to be larger in size than ε₂ in both, and no such range is 0.05 eV wide. Within that stretch it comes nearest at 7.40 eV, where ε is 0.23 + 5.7i along a, 0.49 + 5.9i along b and −0.05 + 5.7i along c."]}, "run_times": {"this_property": ["r²SCAN single point with independent-particle optics (8 atoms, 384 k-points, 64 empty bands): 37 min on 4 vCPUs (AMD EPYC)."]}}